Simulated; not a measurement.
{"formula": "C12H13NO3RuSi", "space_group": "P-1", "property": "relaxed structure and formation energy", "method": {"name": "r²SCAN+rVV10", "program": "dft", "known_error": "On molecular and organic crystals with hydrogen in our tests, none with a Hubbard U, it put 14 formation energies 0.1 eV per atom below their measured enthalpies, and made volumes 5% too small, on average. Its competing phases and elements may have used any of our builds. Put on one zero, their energies agreed within 0.13 meV per atom in nine of ten, but about one magnetic run in fifty ended in another state."}, "notes": ["The hull is built from a list of measured and predicted phases of these elements, in the same method. Most of those were relaxed by a learned potential and then loosely by DFT, which in a few left the potential's cell as it was.", "In our tests the cohesive energies of 22 transition metals missed by 0.4 eV per atom on average, and a compound carries its elements' errors in proportion.", "The formation energy leaves out zero-point energy, which matters with so much hydrogen.", "The cohesive energy is relative to free atoms, and not to free molecules.", "An organic compound can lie far above the hull and still keep, since its bonds change only over high barriers.", "The groups are judged by their atoms' distances, and leave out bonds to metals.", "A label such as H1 counts that element's sites, in the structure's order.", "Our list of phases has no other structure of this formula, so none was compared.", "In a crystal of molecules, the gap in r²SCAN+rVV10 was typically 35 to 45% narrower than by G₀W₀ in our tests."], "values": {"formation_energy_eV_per_atom": -0.211, "energy_above_hull_meV_per_atom": 320, "cohesive_energy_eV_per_atom": 4.98, "band_gap_eV": 2.73, "gap_is_direct": false, "least_direct_gap_eV": 2.76, "density_g_per_cm3": 1.73, "volume_Å3_per_atom": 10.78, "magnetic_order": "none", "covalent_groups_of_non_metals_per_formula_unit": {"C9H13NSi": 1, "CO": 3}, "dimensions_of_bonding": 0, "is_polar": false, "nearest_neighbours_Å": {"H–C": 1.08, "C–O": 1.15, "N–C": 1.34, "Si–C": 1.84, "Ru–C": 1.86}, "neighbours": {"N": "2 C at 1.34 and 1.36 Å (119° apart) and 1 Ru at 2.18 Å", "H1, H2, H3, H4, H5, H6, H7, H8, H9, H10, H11, H12 and H13": "1 C at 1.08 to 1.09 Å", "Ru": "5 C (3 at 1.86 to 1.93 and 2 at 2.20 to 2.22 Å) and 1 N at 2.18 Å", "Si": "4 C (1 at 1.84, 2 at 1.87 and 1 at 1.89 Å) [SiC₄ tetrahedron, angles 101 to 117°]", "C1, C6 and C8": "1 O at 1.15 Å and 1 Ru at 1.86 to 1.93 Å (O–C–Ru 177 to 180°)", "C2, C5 and C7": "1 H at 1.08 Å and 2 C at 1.38 to 1.39 Å (C–C–C 118 to 121°)", "C3 and C12": "3 H at 1.09 Å and 1 Si at 1.87 Å", "C4": "1 H at 1.08 Å, 1 N at 1.34 Å and 1 C at 1.38 Å (N–C–C 123°)", "C9": "1 N at 1.36 Å, 1 C at 1.39 Å (N–C–C 120°) and 1 Si at 1.89 Å", "C10": "1 H at 1.09 Å, 1 C at 1.43 Å, 1 Si at 1.84 Å (C–C–Si 122°) and 1 Ru at 2.22 Å", "C11": "2 H at 1.09 Å (114° apart), 1 C at 1.43 Å and 1 Ru at 2.20 Å (C–C–Ru 72°)", "O1, O2 and O3": "1 C at 1.15 Å"}, "shortest_distances_of_other_pairs_Å": {"Ru–Si": 3.25}, "lowest_mixture_of_other_formulas": [{"formula": "CH4", "space_group": "I-43m", "share_of_atoms": 0.323, "formation_energy_eV_per_atom": -0.258, "structure_is_from": "the Materials Project"}, {"formula": "C", "share_of_atoms": 0.323}, {"formula": "NH3·H2O", "space_group": "Pbca", "share_of_atoms": 0.226, "formation_energy_eV_per_atom": -0.675}, {"formula": "SiO2", "space_group": "P3_221", "share_of_atoms": 0.097, "formation_energy_eV_per_atom": -3.055, "structure_is_from": "the Materials Project"}, {"formula": "Ru", "share_of_atoms": 0.032}], "energy_above_that_mixture_meV_per_atom": 320}, "structure": {"cell": {"a": 8.592, "b": 9.296, "c": 9.347, "alpha": 69.95, "beta": 81.54, "gamma": 72.56}, "sites": [["N", "2i", 0.2028, 0.1864, 0.058], ["H", "2i", 0.041, 0.2624, 0.4238], ["H", "2i", 0.1303, 0.4123, 0.4233], ["H", "2i", 0.1094, 0.1365, 0.8939], ["H", "2i", 0.0885, 0.4, 0.7016], ["H", "2i", 0.1782, 0.6033, 0.7659], ["H", "2i", 0.1957, 0.2171, 0.5498], ["H", "2i", 0.2818, 0.5294, 0.0228], ["H", "2i", 0.3954, 0.9401, 0.4597], ["H", "2i", 0.4372, 0.4608, 0.23], ["H", "2i", 0.4068, 0.7139, 0.7713], ["H", "2i", 0.4417, 0.1831, 0.7297], ["H", "2i", 0.4902, 0.6802, 0.5973], ["H", "2i", 0.4777, -0.0096, 0.878], ["Ru", "2i", 0.222, 0.9513, 0.2243], ["Si", "2i", 0.3222, 0.2293, 0.2965], ["C", "2i", 0.0047, 0.0336, 0.3009], ["C", "2i", 0.1337, 0.375, 0.8121], ["C", "2i", 0.1543, 0.2867, 0.4347], ["C", "2i", 0.1458, 0.2266, 0.9194], ["C", "2i", 0.1834, 0.4868, 0.8479], ["C", "2i", 0.2261, 0.8598, 0.0695], ["C", "2i", 0.2419, 0.445, 0.9913], ["C", "2i", 0.2473, 0.7529, 0.3724], ["C", "2i", 0.2494, 0.2951, 0.0966], ["C", "2i", 0.3902, 0.0118, 0.3401], ["C", "2i", 0.4812, 0.9378, 0.2315], ["C", "2i", 0.4808, 0.333, 0.2882], ["O", "2i", 0.1248, 0.9176, 0.6524], ["O", "2i", 0.2288, 0.7985, -0.0197], ["O", "2i", 0.2645, 0.6295, 0.4632]], "relaxed_in": "r²SCAN+rVV10", "before_relaxation": {"source": "a measured one from the Crystallography Open Database", "space_group": "P-1", "cell": {"a": 8.93, "b": 9.493, "c": 9.718, "alpha": 71.09, "beta": 82.63, "gamma": 73.36}, "sites": [["N", "2i", 0.2102, 0.1728, 0.0627], ["H", "2i", 0.077, 0.253, 0.417], ["H", "2i", 0.12, 0.409, 0.373], ["H", "2i", 0.122, 0.132, 0.918], ["H", "2i", 0.126, 0.363, 0.733], ["H", "2i", 0.184, 0.558, 0.769], ["H", "2i", 0.196, 0.276, 0.506], ["H", "2i", 0.294, 0.515, 0.001], ["H", "2i", 0.406, 0.96, 0.407], ["H", "2i", 0.438, 0.437, 0.244], ["H", "2i", 0.439, 0.706, 0.781], ["H", "2i", 0.454, 0.169, 0.719], ["H", "2i", 0.485, 0.698, 0.624], ["H", "2i", 0.498, 0.011, 0.852], ["Ru", "2i", 0.2251, 0.9504, 0.2289], ["Si", "2i", 0.3209, 0.2312, 0.2875], ["C", "2i", 0.009, 0.027, 0.287], ["C", "2i", 0.15, 0.348, 0.822], ["C", "2i", 0.158, 0.301, 0.411], ["C", "2i", 0.16, 0.209, 0.928], ["C", "2i", 0.194, 0.461, 0.852], ["C", "2i", 0.237, 0.845, 0.088], ["C", "2i", 0.244, 0.431, 0.99], ["C", "2i", 0.245, 0.766, 0.378], ["C", "2i", 0.253, 0.2876, 0.098], ["C", "2i", 0.378, 0.021, 0.337], ["C", "2i", 0.469, 0.942, 0.246], ["C", "2i", 0.477, 0.328, 0.281], ["O", "2i", 0.1184, 0.927, 0.6769], ["O", "2i", 0.247, 0.776, 0.011], ["O", "2i", 0.258, 0.6474, 0.4726]]}}, "measured": ["The calculation began from the structure of COD 4112921 (Journal of the American Chemical Society, 2004, doi:10.1021/ja047484+)."], "notes_on_the_results": {"notes": ["DFT reaches this structure both by itself and after a learned potential has taken the relaxation's first steps. No distortion of lower symmetry was looked for, except any that an order of spins or orbitals brings, so the crystal may be unstable against one.", "Its volume ends 10% smaller than in the measured structure from which it began. The calculation leaves out thermal and zero-point expansion.", "The strongest bonds, judged by their lengths, form separate RuSiC₁₂O₃NH₁₃ groups, and the shortest contact between those is H–H at 2.27 Å. Between atoms other than H it is O–O at 3.05 Å.", "The formation energy is relative to N₂ molecules, H₂ molecules, hcp Ru, diamond Si, graphite and O₂ molecules.", "No moments survive from a start with parallel spins.", "The band gap is indirect, from the zone-boundary point k = (0.5, 0.5, 0.5) to the zone-boundary point k = (0, 0, 0.5). The least direct gap lies at the zone-boundary point k = (0.5, 0.5, 0.5). Here k is in the reciprocal axes of the conventional cell."]}, "run_times": {"relaxation_and_ground_state": ["The learned potential PET-MAD, first guess at the structure, which DFT may not use (62 atoms): 43 s on 4 vCPUs (Intel Xeon).", "r²SCAN+rVV10 single point, 2 runs (62 atoms, 12 k-points, spin-polarised): 13 to 16 s each on 16 vCPUs (AMD EPYC).", "r²SCAN+rVV10 relaxation, 4 runs (62 atoms): from 20 s (3×3×3 k-mesh, 2 steps) to 44 s (12 k-points, 16 steps) on 16 vCPUs, summing to 2.0 min.", "r²SCAN+rVV10 single point with band energies, 3 runs (62 atoms, 3×3×3 k-mesh): from 18 s (bands at 30 k-points) to 35 s (bands at 96 k-points) on 16 vCPUs (AMD EPYC), summing to 73 s.", "Together these used 62 vCPU-minutes."]}}